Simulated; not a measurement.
{"formula": "Eu3Bi4S9", "space_group": "Pnma", "property": "magnetic ground state among collinear orders", "method": {"name": "r²SCAN+rVV10", "program": "dft", "known_error": "On compounds whose moments are Eu's in our tests, it told rightly whether a magnet has a net moment or is an antiferromagnet in 40 of 65, gave a net moment to 25 of the 51 antiferromagnets, and gave moments to all 6 that have no magnetic order. Its competing phases and elements may have used any of our builds. Put on one zero, their energies agreed within 0.13 meV per atom in nine of ten, but about one magnetic run in fifty ended in another state."}, "notes": ["The moments are spins alone, and a site's is that within a sphere whose radius is about 0.4 of its atom's shortest bond.", "A label such as Eu1 counts that element's sites, in the structure's order.", "The values with spin–orbit coupling rest on a further run, with no atom moved and the spins started along c. All the others leave it out.", "The polarisation is averaged over about 0.1 eV.", "r²SCAN can make the volume of a compound of divalent Eu 5% too small."], "caution": "Some of these results are doubtful; see the notes after them.", "values": {"magnetic_order": "ferromagnetic", "kind_of_order_is_decided_in_this_method": false, "net_moment_μB_per_formula_unit": 20.73, "magnetisation_T": 0.6, "site_moments_μB": {"Eu1": 6.8, "Eu2": 6.8, "Eu3": 6.78, "S1": -0.04, "S4": -0.04, "S5": -0.03, "S9": -0.04}, "spin_polarisation_at_fermi_level_percent": 91, "with_spin_orbit": {"sizes_of_spin_moments_μB": {"Eu": 6.73}, "net_spin_moment_μB_per_formula_unit": 20.45}, "without_it_on_the_same_k_points": {"sizes_of_spin_moments_μB": {"Eu": 6.79}, "net_spin_moment_μB_per_formula_unit": 20.72}, "list_of_orders": [{"order": "parallel spins", "energy_meV_per_magnetic_atom": 0}, {"order": "spins opposed in none of the Eu1–Eu1 pairs at 4.07 Å, none of the Eu1–Eu2 pairs at 4.34 Å, half of the Eu1–Eu3 pairs at 4.42 Å, half of the Eu2–Eu2 pairs at 5.28 Å, none of the Eu1–Eu2 pairs at 5.95 Å, none of the Eu2–Eu3 pairs at 5.96 Å and half of the Eu1–Eu3 pairs at 6.00 Å", "energy_meV_per_magnetic_atom": 0.7}, {"order": "spins opposed in none of the Eu1–Eu1 pairs at 4.07 Å, none of the Eu1–Eu2 pairs at 4.34 Å, none of the Eu1–Eu3 pairs at 4.42 Å, all of the Eu2–Eu2 pairs at 5.28 Å, none of the Eu1–Eu2 pairs at 5.95 Å, none of the Eu2–Eu3 pairs at 5.96 Å and none of the Eu1–Eu3 pairs at 6.00 Å", "energy_meV_per_magnetic_atom": 0.7}, {"order": "spins opposed in all of the Eu1–Eu1 pairs at 4.07 Å, none of the Eu1–Eu2 pairs at 4.34 Å, none of the Eu1–Eu3 pairs at 4.42 Å, half of the Eu2–Eu2 pairs at 5.28 Å, all of the Eu1–Eu2 pairs at 5.95 Å, all of the Eu2–Eu3 pairs at 5.96 Å and all of the Eu1–Eu3 pairs at 6.00 Å", "energy_meV_per_magnetic_atom": 4.4}]}, "structure": {"cell": {"a": 16.599, "b": 4.067, "c": 23.831}, "sites": [["Eu", "4c", 0.0522, 0.25, 0.2318], ["Eu", "4c", 0.1226, 0.25, 0.0563], ["Eu", "4c", 0.321, 0.25, 0.1764], ["Bi", "4c", 0.0913, 0.25, 0.8975], ["Bi", "4c", 0.1649, 0.25, 0.5045], ["Bi", "4c", 0.2583, 0.25, 0.8238], ["Bi", "4c", 0.474, 0.25, 0.8922], ["S", "4c", 0.0472, 0.25, 0.7019], ["S", "4c", 0.1284, 0.25, 0.3461], ["S", "4c", 0.2504, 0.25, 0.9633], ["S", "4c", 0.2511, 0.25, 0.5926], ["S", "4c", 0.301, 0.25, 0.7223], ["S", "4c", 0.3596, 0.25, 0.3054], ["S", "4c", 0.431, 0.25, 0.069], ["S", "4c", 0.4388, 0.25, 0.4686], ["S", "4c", 0.4464, 0.25, 0.6378]], "relaxed_in": "r²SCAN+rVV10", "starting_structure": "a calculated one from the Open Quantum Materials Database"}, "ground_state": {"method": "r²SCAN+rVV10", "program": "dft", "energy_above_hull_meV_per_atom": 39}, "notes_on_the_results": {"notes": ["By their coarse meshes of k-points, the list's energies can be several meV off.", "The magnetic order is undecided, since the lowest states are too close to rank with confidence. One of them has opposed spins and no net moment, and the values are for another. The pairs that S bridges at over 140° are Eu–S–Eu at 5.95 to 6.18 Å (153 to 162°).", "This is the lowest state found from 45 collinear starts (two more did not converge). The list's distances and energies, per Eu, are from rougher runs with fewer k-points, on the structure relaxed from parallel spins. The list leaves out further states, from +1.4 up.", "r²SCAN puts europium's filled 4f states too high, which often closes a gap, and then makes its magnetic order and spin polarisation unreliable. In that functional the crystal's electrons nearly fill whole bands, so the real one may well be a semiconductor.", "Spin–orbit coupling takes the ground state's density of states at the Fermi level from 0.61 to 0.13 per eV per atom. So large a change may come from a sharp peak, and is then unreliable.", "r²SCAN+rVV10 can choose the wrong magnetic order in a metal."]}}